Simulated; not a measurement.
{"formula": "K2Y4Cu4S9", "space_group": "C2/m", "property": "relaxed structure and formation energy", "method": {"name": "r²SCAN", "program": "dft", "known_error": "On compounds other than oxides and halides in our tests, it missed measured formation enthalpies by 0.06 eV per atom and volumes by 1.6% on average. Its competing phases and elements may have used any of our builds. Put on one zero, their energies agreed within 0.13 meV per atom in nine of ten, but about one magnetic run in fifty ended in another state."}, "notes": ["A learned potential took the relaxation's first steps, and DFT finished it. No distortion of lower symmetry was looked for, except any that an order of spins or orbitals brings, so the crystal may be unstable against one.", "The hull is built from a list of measured and predicted phases of these elements, in the same method. Most of those were relaxed by a learned potential and then loosely by DFT, which in a few left the potential's cell as it was.", "In our tests the cohesive energies of 22 transition metals missed by 0.4 eV per atom on average, and a compound carries its elements' errors in proportion.", "A label such as Y1 counts that element's sites, in the structure's order.", "The formation energy is relative to bcc K, hcp Y (ferromagnetic in r²SCAN, unlike the real metal; the moments lower that metal by about 40 meV per Y atom), fcc Cu and orthorhombic S₈.", "Our list of phases has no other structure of this formula, so none was compared.", "r²SCAN puts Cu's and Ag's filled d levels too high, so such a compound's gap is typically 0.6 to 1.1 eV too narrow, and can close."], "values": {"formation_energy_eV_per_atom": -1.657, "energy_above_hull_meV_per_atom": 4, "cohesive_energy_eV_per_atom": 4.83, "band_gap_eV": 1.06, "gap_is_direct": false, "least_direct_gap_eV": 1.2, "density_g_per_cm3": 4.02, "volume_Å3_per_atom": 21.22, "magnetic_order": "none", "dimensions_of_bonding": 3, "is_polar": false, "nearest_neighbours_Å": {"Cu–S": 2.33, "Y–S": 2.67, "K–S": 3.14}, "neighbours": {"K": "8 S at 3.14 to 3.82 Å and 3 Cu (2 at 3.65 and 1 at 3.77 Å) [1 more S at 4.34 Å]", "Y1": "6 S at 2.68 to 2.80 Å and 5 Cu (1 at 3.21, 2 at 3.24 and 2 at 3.29 Å) [YS₆ octahedron, angles 87 to 94°]", "Y2": "6 S at 2.67 to 2.81 Å and 2 Cu at 3.28 Å [YS₆ octahedron, angles 84 to 96°]", "Cu1": "4 S (3 at 2.34 and 1 at 2.47 Å) and 4 Y (2 at 3.24 and 2 at 3.28 Å) [CuS₄ tetrahedron, angles 107 to 115°]", "Cu2": "4 S (2 at 2.33, 1 at 2.36 and 1 at 2.51 Å), 1 Cu at 2.57 Å and 3 Y (1 at 3.21 and 2 at 3.29 Å) [CuS₄ tetrahedron, angles 106 to 116°]", "S1": "4 Y at 2.81 Å and 2 K at 3.82 Å", "S2": "2 Cu at 2.33 Å (115° apart), 3 Y (1 at 2.71 and 2 at 2.80 Å) and 1 K at 3.14 Å", "S3": "1 Cu at 2.34 Å, 3 Y (2 at 2.72 and 1 at 2.77 Å) and 2 K at 3.21 Å", "S4": "2 Cu at 2.34 Å (115° apart), 2 Y at 2.67 and 2.68 Å and 2 K at 3.19 Å", "S5": "3 Cu (1 at 2.36, 1 at 2.47 and 1 at 2.51 Å), 2 Y at 2.70 Å and 2 K at 3.45 Å"}, "shortest_distances_of_other_pairs_Å": {"K–K": 3.94, "Y–Y": 3.94}, "lowest_mixture_of_other_formulas": [{"formula": "KY2CuS4", "space_group": "Cmcm", "share_of_atoms": 0.842, "formation_energy_eV_per_atom": -1.931, "structure_is_from": "the Materials Project"}, {"formula": "Cu3S2", "space_group": "P-42_1m", "share_of_atoms": 0.132, "formation_energy_eV_per_atom": -0.267, "structure_is_by_analogy": true}, {"formula": "Cu", "share_of_atoms": 0.026}], "energy_above_that_mixture_meV_per_atom": 4}, "structure": {"cell": {"a": 13.697, "b": 3.939, "c": 15.871, "beta": 109.64}, "sites": [["K", "4i", 0.0281, 0, 0.7687], ["Y", "4i", 0.234, 0, 0.6047], ["Y", "4i", 0.3451, 0, 0.9459], ["Cu", "4i", 0.2462, 0, 0.2285], ["Cu", "4i", 0.4323, 0, 0.5396], ["S", "2a", 0, 0, 0], ["S", "4i", 0.1363, 0, 0.425], ["S", "4i", 0.3005, 0, 0.1039], ["S", "4i", 0.3486, 0, 0.7785], ["S", "4i", 0.3904, 0, 0.3732]], "relaxed_in": "r²SCAN", "before_relaxation": {"source": "a guess, made by putting other elements into another crystal's structure, and relaxing or resizing it with learned potentials", "space_group": "C2/m", "cell": {"a": 13.749, "b": 3.943, "c": 15.878, "beta": 109.68}, "sites": [["K", "4i", 0.0276, 0, 0.7705], ["Y", "4i", 0.2326, 0, 0.6045], ["Y", "4i", 0.3453, 0, 0.9462], ["Cu", "4i", 0.2465, 0, 0.2296], ["Cu", "4i", 0.4318, 0, 0.5389], ["S", "2a", 0, 0, 0], ["S", "4i", 0.1369, 0, 0.4247], ["S", "4i", 0.2999, 0, 0.1038], ["S", "4i", 0.3474, 0, 0.7785], ["S", "4i", 0.3911, 0, 0.3738]]}}, "notes_on_the_results": {"notes": ["Through its 6 S, Y1 shares edges with 4 Y and 5 Cu, and corners with 1 Y (Y–S–Y 146°) and 4 Cu. Through its 6 S, Y2 shares edges with 5 Y and 2 Cu, and corners with 3 Y (Y–S–Y 146 to 180°) and 1 Cu. Through its 4 S, Cu1 shares edges with 4 Y, and corners with 1 Y and 4 Cu (Cu–S–Cu 115 to 153°). Through its 4 S, Cu2 shares edges with 3 Y and 1 Cu, and corners with 4 Y and 4 Cu (Cu–S–Cu 115 to 153°). That count leaves out K.", "The relaxed crystal is itself among the listed phases, one built by analogy with a form of K₂Ho₄Cu₄S₉.", "No moments survive from a start with parallel spins.", "The band gap is indirect, from Γ to the zone-boundary point k = (1, 0, 0). The least direct gap lies at the zone-boundary point k = (1, 0, 0). Here k is in the reciprocal axes of the conventional cell."]}, "run_times": {"relaxation_and_ground_state": ["The learned potential PET-MAD, first guess at the structure, which DFT may not use (19 atoms): 9 s on 4 vCPUs (AMD EPYC).", "r²SCAN single point, 2 runs (19 atoms): 13 s (36 k-points, spin-polarised) and 17 s (120 k-points) on 16 vCPUs (Intel Xeon).", "r²SCAN relaxation (19 atoms, 36 k-points, 5 steps): 15 s on 16 vCPUs (Intel Xeon).", "r²SCAN single point with band energies, 2 runs (19 atoms, 36 k-points): 13 s (bands at 16 k-points) and 17 s (bands at 62 k-points) on 16 vCPUs (Intel Xeon).", "Together these used 21 vCPU-minutes."]}}